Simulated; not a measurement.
{"formula": "Cs2TcIBr5", "space_group": "I4mm", "property": "relaxed structure and formation energy", "method": {"name": "r²SCAN+rVV10", "program": "dft"}, "notes": ["A learned potential took the relaxation's first steps, and DFT finished it. No distortion of lower symmetry was looked for, except any that an order of spins or orbitals brings, so the crystal may be unstable against one.", "The values with spin–orbit coupling rest on a further run, with no atom moved and the spins started along c. All the others leave it out.", "The hull is built from a list of measured and predicted phases of these elements, in the same method. Most of those were relaxed by a learned potential and then loosely by DFT, which in a few left the potential's cell as it was.", "In our tests the cohesive energies of 22 transition metals missed by 0.4 eV per atom on average, and a compound carries its elements' errors in proportion.", "The density takes Tc's mass number as 98.", "A label such as Br1 counts that element's sites, in the structure's order.", "The formation energy is relative to bcc Cs, hcp Tc, solid I₂ and solid Br₂.", "Our list of phases has no other structure of this formula, so none was compared.", "Technetium has no stable isotope, so this crystal is radioactive.", "Its gap is called direct or indirect in the zone of the magnetic cell, which is twice as large as the crystal's primitive cell and folds its bands.", "Without a U, the gap in r²SCAN+rVV10 of a compound with moments on an open d shell can be several times too narrow.", "With spin–orbit coupling a gap in r²SCAN+rVV10 is usually too narrow, so it needn't be nearer the real one than the gap without.", "r²SCAN+rVV10 can choose the wrong magnetic order, or give one to a crystal that really has none."], "structure": {"cell": {"a": 7.685, "c": 10.621}, "sites": [["Cs", "4b", 0, 0.5, 0], ["Tc", "2a", 0, 0, 0.2507], ["I", "2a", 0, 0, -0.0058], ["Br", "2a", 0, 0, 0.4899], ["Br", "8c", 0.2325, 0.2325, 0.2495]], "relaxed_in": "r²SCAN+rVV10", "before_relaxation": {"source": "a calculated one from the Alexandria database", "space_group": "I4mm", "cell": {"a": 7.988, "c": 10.987}, "sites": [["Cs", "4b", 0, 0.5, 0], ["Tc", "2a", 0, 0, 0.2503], ["I", "2a", 0, 0, 0.0004], ["Br", "2a", 0, 0, 0.4825], ["Br", "8c", 0.2253, 0.2253, 0.2497]]}}, "values": {"formation_energy_eV_per_atom": -1.299, "energy_above_hull_meV_per_atom": 6, "cohesive_energy_eV_per_atom": 3.2, "band_gap_eV": 1.6, "gap_is_direct": true, "least_direct_gap_eV": 1.6, "density_g_per_cm3": 4.71, "volume_Å3_per_atom": 34.85, "magnetic_order": "antiferromagnetic", "kind_of_order_is_decided_in_this_method": true, "net_moment_μB_per_formula_unit": 0.0, "formation_energy_with_spin_orbit_eV_per_atom": -1.295, "band_gap_with_spin_orbit_eV": 1.39, "dimensions_of_bonding": 3, "is_polar": true, "nearest_neighbours_Å": {"Tc–Br": 2.53, "Tc–I": 2.72, "Cs–Br": 3.8}, "neighbours": {"Cs": "10 Br (4 at 3.80, 4 at 3.81 and 2 at 3.84 Å) and 2 I at 3.84 Å [CsBr₁₀I₂ cuboctahedron]", "Tc": "5 Br (4 at 2.53 and 1 at 2.54 Å) and 1 I at 2.72 Å [TcBr₅I octahedron]", "I": "1 Tc at 2.72 Å and 4 Cs at 3.84 Å", "Br1": "1 Tc at 2.54 Å and 4 Cs at 3.84 Å", "Br2": "1 Tc at 2.53 Å and 4 Cs (2 at 3.80 and 2 at 3.81 Å)"}, "lowest_mixture_of_other_formulas": [{"formula": "Cs2TcBr6", "space_group": "Fm-3m", "share_of_atoms": 0.833, "formation_energy_eV_per_atom": -1.366, "structure_is_by_analogy": true}, {"formula": "Cs2TcI6", "space_group": "Fm-3m", "share_of_atoms": 0.167, "formation_energy_eV_per_atom": -1.001, "structure_is_from": "the Materials Project"}], "energy_above_that_mixture_meV_per_atom": 6}, "notes_on_the_results": {"on_the_method": {"known_error": "On compounds with a large volume per atom in our tests, it missed measured formation enthalpies by 0.06 eV per atom and volumes by 1.7% on average. Its competing phases and elements may have used any of our builds. Put on one zero, their energies agreed within 0.13 meV per atom in nine of ten, but about one magnetic run in fifty ended in another state."}}, "run_times": {"relaxation_and_ground_state": ["The learned potential PET-MAD, first guess at the structure, which DFT may not use (9 atoms): 20 s on 4 vCPUs (Intel Xeon).", "r²SCAN+rVV10 single point, 8 runs: from 9 s (9 atoms, 3×3×3 k-mesh, light settings) to 41 s (9 atoms, 128 k-points, spin-polarised) on 4 vCPUs (Intel Xeon), summing to 3.3 min.", "r²SCAN+rVV10 single point, 2 runs (18 atoms, spin-polarised): 8 s (32 k-points, light settings) and 11 s (64 k-points) on 16 vCPUs (AMD EPYC).", "r²SCAN+rVV10 relaxation (9 atoms, 3×3×3 k-mesh, spin-polarised, 5 steps): 30 s on 4 vCPUs (Intel Xeon).", "r²SCAN+rVV10 single point with band energies, 3 runs (18 atoms, spin-polarised): from 15 s (64 k-points, bands at 19 k-points) to 32 s (18 k-points, bands at 11 k-points) on 16 vCPUs, summing to 64 s.", "r²SCAN+rVV10+SOC single point with band energies, 2 runs (18 atoms, 18 k-points): 24 s (bands at 11 k-points) and 60 s (with a search for the band edges over many further k-points) on 16 vCPUs.", "Together these used 61 vCPU-minutes."]}}